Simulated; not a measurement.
{"fragment": "CH2NH", "formula": "CH3N", "face": "η₂-CuAl(001)", "about": "Part of a network of reactions for the thermal atomic layer deposition of CuAl on itself. The slab was cut from the crystal at rev-vdW-DF2's lattice (a = 12.064, b = 4.085, c = 6.914 Å), and is 11.3 Å thick, with its lowest 70% of atoms held and Al and Cu outermost. That cell is monoclinic, with β = 124.9°. In rev-vdW-DF2 it had the lowest surface energy of 43 endings of 6 low-index faces that aren't polar, each in its smallest cell, at chemical potentials midway between those of the film's equilibria with its two neighbouring solids. In rev-vdW-DF2's tests of this slab with Cl, CO and an adatom, a finer k-mesh than the energies' moved an energy of adsorption by up to 0.02 eV (1.6%), a wider cell (where the site was the same) by 0.01 eV (1.1%), and more held layers by 0.05 eV (3.6%), where the percentages are of those energies' mean size. The film is taken to be this form of the crystal, though it may grow in another, or be amorphous.", "method": "Plane-wave PAW DFT. rev-vdW-DF2 made the structures and vibrations, from starts that learned potentials proposed, and r²SCAN+rVV10, optB88-vdW and RPBE are single points on those structures. optB88-vdW is close kin to rev-vdW-DF2, so their agreement shows little, and RPBE has no dispersion, so it binds large fragments too weakly. A star marks what is adsorbed. Each fragment is alone in its cell on a clean face, where a film that grows is crowded and rough. Energies are electronic, with no zero-point energy unless they say so. The slab is Al60Cu55, with its lowest 80 atoms held, in a cell of 1.23 nm² by 27.5 Å, with a dipole correction. Its k-mesh is 2×2 shifted for structures and 3×3 shifted for energies, which are extrapolated from a Gaussian smearing of 0.2 eV. Each energy had a search for lower electronic states. rev-vdW-DF2's also tested for a magnet, and the other methods have spin only where it found one. Free molecules and solids were relaxed in rev-vdW-DF2 too, in cells and meshes of their own, and each method has one cutoff for them and the slab. Atoms count as bonded within 1.22 times the sum of their covalent radii plus 0.1 Å, and hollows of different stacking aren't told apart. Wavenumbers are with the slab held still, so by the reduced mass the stretch of a bond to one of its atoms is too low, by up to about half where that atom is much the lighter.", "search": "The learned potential PET-MAD relaxed 40 starts, which were made by docking it at random sites. It then tried 16 changes to the lowest. Another learned potential relaxed 96 more starts. DFT relaxed 4 of the proposed structures.", "known_errors": ["Against 9 binding energies of H, O and small molecules on Ru, Rh and Ir, derived from measurements, the mean absolute error was 0.33 eV (29% of the mean size) in rev-vdW-DF2, 0.49 (43%) in r²SCAN+rVV10, 0.33 (29%) in optB88-vdW and 0.29 (25%) in RPBE. In rev-vdW-DF2, all of them were too strong. RPBE's error is mostly that of NH₃ and two alkanes, which it binds too weakly or not at all. In rev-vdW-DF2, 7 differences between them of over 0.2 eV (0.61 on average) were 25% off, and 100% had the right sign. So rev-vdW-DF2 missed our pass mark (0.2 eV and 25%, with differences under 50% off and 85% right in sign). Trends between faces are barely tested. No measured case had a halogen, a precursor or a large ligand, or was on Mo or a compound.", "A random 75 early fragments were searched again, about three times as hard and from another seed. In rev-vdW-DF2 that found a state over 0.1 eV lower (3% of a mean formation energy) in 6 of them, by at most 0.8 eV. The larger ones among them had had about 50 to 65 starts on PET-MAD, where later ones have 112."], "adsorption_energy_eV": {"reaction": "CH2NH(g) → CH2NH*", "rev-vdW-DF2": -2.18, "r²SCAN+rVV10": -2.2, "optB88-vdW": -2.29, "RPBE": -1.5, "range": "0.79 eV, 39% of their mean size (0.11 eV without RPBE)", "signs": "agree"}, "formation_energy_eV": {"reaction": "CH4(g) + NH3(g) → CH2NH* + 2 H2(g)", "rev-vdW-DF2": 0.22, "r²SCAN+rVV10": 0.48, "optB88-vdW": 0.05, "RPBE": 0.96, "range": "0.91 eV, 213% of their mean size (0.43 eV without RPBE)", "signs": "agree"}, "desorption": {"about": "Whole, by detailed balance with an ideal gas, assuming that every collision sticks with no barrier, on 15 sites a nm². It may react sooner. The adsorbate's atoms vibrate harmonically on a rigid slab, with imaginary modes and those under 50 cm⁻¹ raised to that, which understates the entropy of what is loosely bound.", "°C": [200, 300, 400], "rev-vdW-DF2_zero_point_change_on_adsorbing_eV": 0.07, "free_energy_of_adsorption_at_10_Pa_eV": {"rev-vdW-DF2": [-0.83, -0.56, -0.29], "r²SCAN+rVV10": [-0.85, -0.58, -0.31], "optB88-vdW": [-0.94, -0.67, -0.4], "RPBE": [-0.15, 0.13, 0.4]}, "log10_rate_constant_per_s": {"rev-vdW-DF2": [-4.7, -0.8, 2.0], "r²SCAN+rVV10": [-4.9, -1.0, 1.8], "optB88-vdW": [-5.9, -1.8, 1.1], "RPBE": [2.6, 5.3, 7.1], "range": [8.5, 7.1, 6.0], "range_without_RPBE": [1.2, 1.0, 0.9]}}, "in_rev-vdW-DF2": {"bonded": "C to 1 Al; N to 2 Al", "bonds_to_the_slab_Å": {"C1–Al(s)": [2.06], "N4–Al(s)": [1.99, 2.08]}, "own_bonds_Å": {"C1–H2": 1.1, "C1–H3": 1.1, "C1–N4": 1.51, "N4–H5": 1.03}, "bader_charge_e": -1.53, "bader_charges_e": {"C1": -0.34, "H2": -0.01, "H3": -0.01, "N4": -1.51, "H5": 0.34}, "work_function_eV": {"clean": 4.09, "with_it": 3.92}, "largest_move_of_a_slab_atom_Å": 0.6, "wavenumbers_cm-1": "176 260 348 398 494 619 832 880 1051 1155 1223 1403 2896 2947 3295", "poses_and_their_eV_above_it_on_the_structures_mesh": [["C to 1 Al; N to 2 Al", 0.0], ["C to 1 Al; N to 1 Al", 0.27], ["C to 1 Al; N to 1 Al", 0.29], ["C to 1 Al; N to 1 Al and 1 Cu", 0.62]], "structure_Å": "C1 0.00 0.00 1.89; H2 0.92 0.34 2.41; H3 -0.59 -0.60 2.61; N4 -0.79 1.21 1.45; H5 -1.00 1.80 2.27; Al(s) 0.48 -1.18 0.27; Al(s) 0.23 2.22 0.08; Al(s) -2.47 0.83 0.29"}, "run_times": ["a search for a fragment's poses with the learned potential PET-MAD (120 atoms): 367 s on 16 vCPUs (Intel Xeon).", "relaxations with a learned potential, and not DFT (120 atoms): 22 s on one shared H100.", "rev-vdW-DF2 relaxation of a slab, 5 runs (115 to 120 atoms): 74 to 257 s each on 16 vCPUs (AMD EPYC, Intel Xeon).", "rev-vdW-DF2 single point on a slab, with a search for lower electronic states, 3 runs (115 to 120 atoms): 61 to 726 s each on 16 vCPUs (Intel Xeon).", "r²SCAN+rVV10 single point on a slab, with a search for lower electronic states, 2 runs (115 to 120 atoms): 171 to 431 s each on 16 vCPUs (AMD EPYC).", "optB88-vdW single point on a slab, with a search for lower electronic states, 2 runs (115 to 120 atoms): 74 to 266 s each on 16 vCPUs (AMD EPYC, Intel Xeon).", "RPBE single point on a slab, with a search for lower electronic states, 2 runs (115 to 120 atoms): 43 to 128 s each on 16 vCPUs (AMD EPYC, Intel Xeon).", "rev-vdW-DF2 force constants of an adsorbate by finite differences in the DFT code (120 atoms): 763 s on 16 vCPUs (AMD EPYC)."]}